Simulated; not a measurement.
{"formula": "CaSb4Te7", "space_group": "P-3m1", "property": "Seebeck coefficient against doping and temperature", "of": {"carriers": "electrons"}, "method": {"name": "Boltzmann equation at a constant relaxation time, on HSE06's bands with spin–orbit coupling, as our own script fitted them to its levels and r²SCAN's", "program": "The DFT code and BoltzTraP2 26.3.1", "known_error": "In our tests on five undoped semimetals at 300 K, it had the wrong sign in two, and missed the measured coefficients by 8 to 79 μV/K, while it gave another, Fe₂VAl, a false gap of about 1 eV. In later tests with the DFT code on ScAs and WSi₂, whose bands overlap by over 1 eV, it had the right signs, and missed their small coefficients by up to 7 μV/K. In our tests on 16 doped crystals with gaps under 1 eV in r²SCAN, it missed 66 measured coefficients by 20 μV/K in the median, and nine in ten by under 70. Our checks add no k-points between the lines that a note describes, so a value can occasionally be off by several times what they show, above all where many bands cross near an edge, as in a supercell."}, "notes": ["Each mass is that of one parabolic band with as many electrons and the same conductivity or Seebeck coefficient. Those are of the electrons alone, and count the undoped crystal's own among them.", "While one sign of carrier conducts, the coefficient depends on how the relaxation time changes with energy, and not on its length. The second set of values has scattering in proportion to the density of states, which in doped crystals missed measurements by more, nearly always falling short, and sometimes had the wrong sign.", "Doping only moves the Fermi level in the static crystal's bands, which is crude at 10²¹ per cm³. Phonon drag and polarons are left out, and whether the crystal can be so doped or so heated isn't calculated.", "The remaining notes are on the crystal's structure and ground state.", "Without spin–orbit coupling, a narrow gap in r²SCAN+rVV10 of a compound of Sb, Te, Hg or Tl can be too wide as well as too narrow.", "With spin–orbit coupling a gap in r²SCAN+rVV10 is usually too narrow, so it needn't be nearer the real one than the gap without."], "caution": "Some of these results are doubtful; see the notes after them.", "structure": {"cell": {"a": 4.317, "c": 24.433}, "sites": [["Ca", "1a", 0, 0, 0], ["Sb", "2d", "1/3", "2/3", 0.1604], ["Sb", "2d", "1/3", "2/3", 0.4197], ["Te", "1b", 0, 0, 0.5], ["Te", "2c", 0, 0, 0.2282], ["Te", "2d", "1/3", "2/3", 0.6491], ["Te", "2d", "1/3", "2/3", 0.9218]], "relaxed_in": "r²SCAN+rVV10", "starting_structure": "a calculated one, made by putting other elements into a structure from the Materials Project or the Crystallography Open Database and relaxing it with the learned potential PET-OMat"}, "values": {"net_doping_per_cm3": [1e+18, 1e+19, 1e+20, 1e+21], "seebeck_coefficient_microvolt_per_K": {"300 K": [-261, -89, -22, null], "600 K": [-104, -141, -49, null], "900 K": [-20, -108, -90, null]}, "seebeck_coefficient_with_scattering_by_density_of_states_microvolt_per_K": {"300 K": [-215, -61, 35, null], "600 K": [-107, -99, 45, null], "900 K": [-79, -89, 25, null]}, "seebeck_coefficient_by_axis_microvolt_per_K": {"a": {"300 K": [-262, -89, -21, null], "600 K": [-116, -142, -48, null], "900 K": [-32, -114, -88, null]}, "c": {"300 K": [null, null, null, null], "600 K": [407, null, null, null], "900 K": [null, null, null, null]}}, "conductivity_over_relaxation_time_1e18_per_ohm_m_s": {"300 K": [0.21, 1.6, 4.8, null], "600 K": [0.38, 1.3, 4.8, null], "900 K": [1.0, 1.3, 4.5, null]}, "conductivity_over_relaxation_time_by_axis_1e18_per_ohm_m_s": {"a": {"300 K": [0.31, 2.5, 7.2, null], "600 K": [0.55, 2.0, 7.2, null], "900 K": [1.5, 2.0, 6.8, null]}, "c": {"300 K": [null, null, null, null], "600 K": [0.026, null, null, null], "900 K": [null, null, null, null]}}, "undoped_seebeck_coefficient_microvolt_per_K": {"300 K": -17, "600 K": -21, "900 K": -3}, "undoped_seebeck_coefficient_with_scattering_by_density_of_states_microvolt_per_K": {"300 K": 85, "600 K": -57, "900 K": -74}, "undoped_seebeck_coefficient_by_axis_microvolt_per_K": {"a": {"300 K": -38, "600 K": -37, "900 K": -17}, "c": {"300 K": 427, "600 K": 398, "900 K": null}}, "undoped_conductivity_over_relaxation_time_1e18_per_ohm_m_s": {"300 K": 0.025, "600 K": 0.34, "900 K": 0.99}, "undoped_conductivity_over_relaxation_time_by_axis_1e18_per_ohm_m_s": {"a": {"300 K": 0.035, "600 K": 0.48, "900 K": 1.4}, "c": {"300 K": 0.0033, "600 K": 0.037, "900 K": null}}, "undoped_carriers_of_each_sign_per_cm3": {"300 K": 5.8e+16, "600 K": 1.3e+18, "900 K": 6.1e+18}, "fermi_level_above_the_conduction_band_bottom_eV": {"300 K": [-0.02, 0.08, 0.31, null], "600 K": [-0.06, 0.05, 0.29, null], "900 K": [-0.05, 0.01, 0.25, null]}, "conductivity_mass_in_electron_masses": {"300 K": [0.14, 0.17, 0.58, null], "600 K": [0.19, 0.22, 0.58, null], "900 K": [0.28, 0.3, 0.62, null]}, "seebeck_mass_in_electron_masses": {"300 K": [0.16, 0.14, 0.16, null], "600 K": [0.15, 0.14, 0.18, null], "900 K": [0.16, 0.16, 0.23, null]}, "highest_power_factor_over_relaxation_time_1e10_W_per_m_K2_s": {"300 K": 1.8, "600 K": 4.9, "900 K": 13}, "doping_at_that_power_factor_per_cm3": {"300 K": 3e+18, "600 K": 4e+20, "900 K": 5e+20}, "seebeck_coefficient_at_that_power_factor_microvolt_per_K": {"300 K": -168, "600 K": -69, "900 K": -106}, "with_a_coefficient_of_at_least_100_microvolt_per_K": {"highest_power_factor_over_relaxation_time_1e10_W_per_m_K2_s": {"600 K": 2.6}, "doping_at_that_power_factor_per_cm3": {"600 K": 9e+18}, "seebeck_coefficient_at_that_power_factor_microvolt_per_K": {"600 K": -146}}, "gap_of_these_bands_eV": 0.17}, "ground_state": {"method": "r²SCAN+rVV10", "program": "dft", "energy_above_hull_meV_per_atom": 21, "magnetic_order": "none"}, "notes_on_the_results": {"notes": ["The bands are r²SCAN's, corrected by a fit to HSE06's own levels at 34 k-points. Near the edges the fit misses a point that is left out of it by about 2 meV, on average.", "The bands have a gap of 0.17 eV, against a gap of 0.03 eV in r²SCAN with spin–orbit coupling. HSE06 was made self-consistent on a thin k-mesh, which can widen a narrow gap by about 0.05 eV.", "The sums count the calculated bands' states within 1.2 eV of the band edges, with BoltzTraP2's limit on the Fermi function's argument (fd._FD_XMAX) set to 60. For the second set, our script finds the mean squared velocity at each energy in bins of 0.005 meV, on up to eight randomly shifted k-meshes.", "BoltzTraP2 interpolated the bands from 339 k-points that symmetry leaves distinct, and misses further points near the edges by about 3 meV. The crystal's lattice planes lie up to 24.4 Å apart, so each k-point near a band edge was put on a line of 16 across the zone, at right angles to those planes. As a check, the sums were repeated with lines of half as many, and with a Fourier series that is smoother from one line to the next, and on a coarser mesh of the interpolated bands, each time with other random shifts. That changes the given tables of Seebeck coefficients and conductivities by 5% or less, with a coefficient's size taken as at least 86 μV/K and at most 500. Any that it changes by over 5%, or doesn't give, is null, as is an axis's coefficient wherever its conductivity is. So is any mass or power factor that rests on one, or itself changes by over 10%, or whose best doping isn't settled. The values along an axis are null wherever it conducts under 2% as well as the best, since the fit's errors of a few meV can exceed the bands' own dispersion along it.", "The undoped crystal's own electrons and holes change the coefficient by 10 μV/K or more up to 10¹⁸ per cm³ at 600 K and up to 10¹⁹ at 900 K, and the second set's often at heavier doping and lower temperature too. Those values hang on the gap, and on giving electrons and holes the same relaxation time.", "The undoped values hang on the gap, and the coefficient above all on the assumption that electrons and holes have the same relaxation time. At 300 K the two sets disagree even in its sign, so the bands alone don't settle it. At 300 K they hold only for a perfect crystal, since a real one's defects can outnumber so few carriers.", "A Seebeck coefficient is also null where the Fermi level would lie over 0.5 eV beyond the gap, which wasn't calculated.", "The values without an axis are for grains of all orientations side by side. It can conduct under 5% as well along c as it does at best, so the coefficient there is of little use, and a few carriers of the other sign can set it.", "The highest power factor is sought among the dopings of 10¹⁷ to 10²¹ per cm³ that give the coefficient the carriers' own sign, and leave the Fermi level within 0.5 eV of the gap. At 600 and 900 K it is still rising at one of those limits. At 600 K its coefficient is under 100 μV/K in size, so the carriers' own conduction of heat would leave a poor thermoelectric."]}, "run_times": {"this_property": ["r²SCAN single point, 2 runs (12 atoms): 9 s (27 k-points) and 19 s (144 k-points) on 4 vCPUs (AMD EPYC).", "r²SCAN single point with band energies (12 atoms, 98 k-points, bands at 71 k-points): 15 s on 16 vCPUs (AMD EPYC).", "r²SCAN single point with band energies (12 atoms, 98 k-points, bands at 4 k-points): 14 s on 4 vCPUs (AMD EPYC).", "r²SCAN+SOC single point with band energies, 7 runs (12 atoms, 98 k-points): from 12 s (bands at 4 k-points) to 42 s (bands at 27 k-points) on 16 vCPUs, summing to 2.3 min.", "Gaussian-process model of a hybrid's correction to the bands, 3 runs: 1 s each on 4 vCPUs (Intel Xeon), summing to 3 s.", "HSE06+SOC single point with band energies, 5 runs (12 atoms, 16 k-points, bands at 6 k-points, light settings): 1.7 to 3.8 min each on 32 vCPUs (AMD EPYC), summing to 12 min.", "r²SCAN+SOC single point with band energies, 4 runs (12 atoms, 98 k-points): from 41 s (bands at 73 k-points) to 2.4 min (bands at 74 k-points) on 16 vCPUs, summing to 5.5 min.", "BoltzTraP2, band interpolation and Boltzmann transport, 4 runs (12 atoms, 11 bands): from 23 s (175 irreducible k-points) to 41 s (339 irreducible k-points) on 4 vCPUs (AMD EPYC), summing to 2.1 min.", "Together these used 8.9 vCPU-hours."]}}